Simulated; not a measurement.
{"formula": "Nd2W2O7(TeO3)2", "space_group": "P-1", "property": "orbital make-up of the electronic states", "method": {"name": "r²SCAN, with Löwdin's projections of the states", "program": "our DFT code", "known_error": "In our tests on 61 crystals, our DFT code and VASP agreed within 0.05 eV on a centre and 1 point on a share nine times in ten, but another choice of orbitals often changes a share by 10 to 60% of itself, and typically moves a centre by 0.1 eV, or by 0.3 for an early metal's d and 0.7 for a metal's p."}, "notes": ["Our DFT code projects the states on free atoms' orbitals, made orthogonal by Löwdin's method, and our own script averages over energy, so counts and shares are approximate.", "A shell's centre is the mean energy of the middle 80% of its filled states, over all its element's atoms, and its marks are the means around their 10% and 90% points. Its count includes its share of the bonds, so a formally empty shell has one too.", "What a shell has below the lowest energy that is counted, as in the 2s bands of N, O and F, is left out, so its count can be short.", "Energies are from the valence-band top, and states are counted down to −12 eV, or −17 for Te 5s. A shell may have gaps between its marks, so its centre is a mean and needn't be a level. Weight in a distant band can pull a mark far out, and the centre too.", "The shares of the highest filled and the lowest empty state are means over any states that are degenerate with them. Those within 0.3 eV can differ, since a flatter band nearby can outweigh that state.", "The rest of the states lies in shells that aren't named, such as most elements' outer s, or in no orbital, as between the atoms. Most metals' empty p shells aren't projected on, so their neighbours' counts and shares take in part of that weight.", "The d shell of Nd is wide enough to take in part of the neighbours' states, so its weight in the filled states can be too high.", "These states are calculated without spin–orbit coupling, which would split Te 5p and W 5d.", "The remaining notes are on the crystal's structure and ground state.", "Nd is calculated as trivalent, with its 4f electrons held in the core, so their moment and levels are left out. Its PAW file is pslibrary's, regenerated with an added f projector that was set by agreement with VASP.", "The gap in r²SCAN is usually too narrow, but the 4f levels that are left out, above all Pr's and Tb's, can really lie inside a wide gap, and make the real one narrower still.", "The ground state's values with spin–orbit coupling are our DFT code's without it, plus the changes that VASP finds in r²SCAN, since our DFT code can't add it with our PAW files that hold 4f electrons in the core."], "structure": {"cell": {"a": 6.668, "b": 6.927, "c": 11.63, "alpha": 90.19, "beta": 98.15, "gamma": 93.41}, "sites": [["Nd", "2i", 0.1344, 0.3717, 0.3663], ["Nd", "2i", 0.2718, 0.8685, 0.8824], ["W", "2i", 0.251, 0.8833, 0.1886], ["W", "2i", 0.3859, 0.3726, 0.7016], ["Te", "2i", 0.253, 0.3908, 0.0497], ["Te", "2i", 0.3278, 0.8179, 0.5575], ["O", "2i", 0.0117, 0.1023, 0.8525], ["O", "2i", 0.0767, 0.3218, 0.1558], ["O", "2i", 0.1171, 0.6535, 0.4865], ["O", "2i", 0.1529, 0.4578, 0.7242], ["O", "2i", 0.1776, 0.8543, 0.679], ["O", "2i", 0.2309, 0.6678, 0.0491], ["O", "2i", 0.2948, 0.0474, 0.3091], ["O", "2i", 0.2994, 0.6556, 0.2801], ["O", "2i", 0.319, 0.2515, 0.5656], ["O", "2i", 0.3438, 0.0423, 0.0718], ["O", "2i", 0.4201, 0.1696, 0.8022], ["O", "2i", 0.4883, 0.6111, 0.6223], ["O", "2i", 0.4907, 0.5882, 0.8541]], "relaxed_in": "r²SCAN", "starting_structure": "a measured one from the Crystallography Open Database"}, "values": {"filled_shells": {"Nd 5d": {"electrons_per_atom": 1.1, "centre_eV": -3.1, "lower_mark_eV": -5.3, "upper_mark_eV": -1.2}, "W 5d": {"electrons_per_atom": 3.1, "centre_eV": -4.17, "lower_mark_eV": -5.4, "upper_mark_eV": -2.4}, "Te 5s": {"electrons_per_atom": 1.4, "centre_eV": -7.83, "lower_mark_eV": -9.7, "upper_mark_eV": -0.7}, "Te 5p": {"electrons_per_atom": 1.9, "centre_eV": -3.93, "lower_mark_eV": -5.6, "upper_mark_eV": -1.0}, "O 2p": {"electrons_per_atom": 4.9, "centre_eV": -2.43, "lower_mark_eV": -5.0, "upper_mark_eV": -0.7}}, "shares_within_0.3_eV_of_the_valence_band_top_percent": {"O 2p": 79, "Te 5s": 8, "Te 5p": 8, "Nd 5d": 1, "W 5d": 1, "the rest": 3}, "shares_within_0.3_eV_of_the_conduction_band_bottom_percent": {"W 5d": 50, "O 2p": 24, "Te 5p": 15, "Nd 5d": 5, "the rest": 7}, "shares_of_the_highest_filled_state_percent": {"O 2p": 75, "Te 5p": 11, "Te 5s": 10, "W 5d": 1, "the rest": 3}, "shares_of_the_lowest_empty_state_percent": {"W 5d": 55, "O 2p": 20, "Te 5p": 13, "Nd 5d": 4, "the rest": 7}}, "ground_state": {"method": "r²SCAN", "program": "our DFT code", "energy_above_hull_meV_per_atom": 0, "magnetic_order_without_4f_moments": "none"}, "run_times": {"this_property": ["Our DFT code, r²SCAN single point with density of states (38 atoms, 48 k-points, 360-point k-mesh for the density of states): 3.1 min on 16 vCPUs (AMD EPYC)."]}}